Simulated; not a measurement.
{"formula": "K2Ni3F8", "space_group": "C2/m", "property": "lattice thermal conductivity", "of": {"temperature_K": 600}, "method": {"name": "the phonons' Boltzmann equation with three-phonon, four-phonon and isotope scattering but none by spins, and wave-like tunnelling between branches, on forces from r²SCAN+U", "program": "The DFT code, phono3py 4.13 and FourPhonon 1.3, with our own scripts for the force constants", "known_error": "In our tests near 300 K, some in PBEsol, crystals that were too anharmonic for this method or had imaginary modes came out at 0.3 to 4 times the measured value."}, "notes": ["The crystal is taken as perfectly ordered, and any mixing of its elements on one kind of site, as in a solid solution, would usually lower the conductivity, and greatly if their masses differ widely.", "The forces are those of the ferromagnetic state that was calculated, at 0 K. Heat that the spins carry is left out, and so is their scattering of phonons. That scattering would lower the lattice's part, above all where the spins are disordered. In our test at 300 K, MnF₂, MnO and MnTe, and NiO and Fe₂O₃ with a U, came out at 0.7 to 1.4 times their measured conductivities, but Cr₂O₃ at 3.4 times.", "An element's sites are numbered in the order in which the structure lists them.", "Wavevectors q are in the reciprocal axes of the conventional cell.", "The remaining notes are on the crystal's structure and ground state.", "In our tests on five chlorides and bromides, the gap in r²SCAN with a U was up to 1.5 eV too narrow. We have tested no fluoride, whose gap may be several eV too narrow.", "r²SCAN+U can choose the wrong magnetic order, or give one to a crystal that really has none."], "caution": "Some of these results are doubtful; see the notes after them.", "values": {"conductivity_W_per_m_K": null}, "structure": {"cell": {"a": 12.379, "b": 6.194, "c": 5.303, "beta": 108.67}, "sites": [["K", "4i", 0.2735, 0, 0.829], ["Ni", "2a", 0, 0, 0], ["Ni", "4h", 0, 0.2564, 0.5], ["F", "4i", 0.0895, 0, 0.4016], ["F", "4i", 0.4017, 0, 0.54], ["F", "8j", 0.0913, 0.2206, 0.8832]], "relaxed_in": "r²SCAN+U (U = 2.4 eV on Ni)", "starting_structure": "a calculated one from the Alexandria database"}, "ground_state": {"method": "r²SCAN+U", "program": "dft", "energy_above_hull_meV_per_atom": 59, "magnetic_order": "ferromagnetic", "kind_of_order_is_decided_in_this_method": false}, "notes_on_the_results": {"notes": ["The conductivity isn't settled, since in displacements as large as thermal motion's at 600 K the cubic forces are 33.5% of the harmonic ones, and we trust force constants of the lattice at rest only up to 30%. Its phonons' widths are on average 6.8% of their frequencies. The fitted force constants give no imaginary phonon.", "The solution itself came to 1.73 W/(m K), as a mean over directions. That and the figures below may be far off, and count as no values. In our tests, crystals that were too anharmonic mostly came out at 0.4 to 0.9 times their measured conductivities, but CuI at 4 times. The force constants were fitted to the forces in 108 randomly displaced supercells, with Born charges found by perturbation theory with PBEsol+U, on the crystal as relaxed in that, with a U of 6.2 eV on Ni.", "By direction, the solution came to 1.26 W/(m K) along a, 1.92 along b and 2.05 along c, and its principal values are 1.21, 1.92 and 2.05. The lowest lies 5° from the normal to b and c.", "The heat capacity is 2.69 MJ/(m³ K). In displacements as large as classical thermal motion's, the cubic forces are 33% of the harmonic ones. The strongest bonds set that figure, which says little of a loosely held atom. Over all the modes, most of which carry little heat, the phonons' widths are on average 6.8% of their frequencies. Four-phonon collisions make 15% of the scattering of those that carry the heat.", "Half of the heat is carried by phonons below 47 cm⁻¹, and nine tenths below 136, in a spectrum that reaches 482. Half is carried by free paths of over 10 nm, in modes that hold 0.77% of the heat capacity. Half is carried by phonons that are faster than 2.3 km/s, and half by those that live longer than 3.6 ps. These medians follow whichever modes still carry the heat, so more scattering can raise them.", "By frequency, in steps of 20 cm⁻¹ from zero, the shares of the heat are 10, 30, 22, 13, 8, 5, 3, 2, 2 and 1%, with 5% above 200. By branch, counted from the lowest at each wavevector, the first 6 carry 24, 27, 27, 5, 3 and 2%, and the other 33 together 13%.", "These are the 8 modes with the largest shares of the heat on this mesh of 810 wavevectors, each with its number of equivalent wavevectors, its frequency, speed and lifetime, and their joint share: branch 3 at q = (0, 1/9, 0), ×2, 29 cm⁻¹, 4.8 km/s, 19 ps, 3.2%; branch 3 at q = (0, 1/9, 1/9), ×4, 47 cm⁻¹, 4.8 km/s, 6.8 ps, 2.1%; branch 3 at q = (1/5, 0, 0), ×2, 26 cm⁻¹, 4.5 km/s, 15 ps, 1.9%; branch 3 at q = (0, 0, 1/9), ×2, 37 cm⁻¹, 4.8 km/s, 9.8 ps, 1.9%; branch 3 at q = (1/5, 1/9, 0), ×4, 36 cm⁻¹, 4.4 km/s, 7.8 ps, 1.8%; branch 3 at q = (1/5, 1/9, −1/9), ×4, 46 cm⁻¹, 4.7 km/s, 6.4 ps, 1.8%; branch 2 at q = (0, 1/9, 0), ×2, 16 cm⁻¹, 2.6 km/s, 36 ps, 1.7%; branch 1 at q = (1/5, 0, −1/9), ×2, 17 cm⁻¹, 2.3 km/s, 39 ps, 1.7%. The modes nearest Γ also stand for the longer waves that the mesh misses, so their shares, and those of the lowest frequencies, depend on the mesh. The four-phonon rates are sampled at random, so the lifetime and share of a mode that is scattered mostly that way can be far off.", "It would be 14% higher without four-phonon scattering, the same with one isotope of each element, and the same by relaxation times, which treat every collision as resisting the flow. Tunnelling between modes gives 25% of it, or 0.44 W/(m K), which is left out of the shares of the heat above. Our own correction for the longest sound waves, which phono3py's mesh samples poorly, gives 10% of the conductivity. In grains of 100 nm, whose walls scatter every phonon, it is 1.50 W/(m K), or 87% as much. That includes 0.44 W/(m K) of tunnelling, which was calculated again with the walls' scattering added to the modes' widths. Of the heat in those grains, tunnelling aside, half is carried below 55 cm⁻¹ and nine tenths below 150, and the lowest three branches carry 73%. With tunnelling, the conductivity within such a grain is 1.09 W/(m K) along a, 1.66 along b and 1.78 along c. Tunnelling isn't calculated again for the mean values without four-phonon scattering and with one isotope of each element, but is held at 0.44 W/(m K).", "By the fitted force constants, the lowest optical mode at Γ is 103 cm⁻¹, with 36% of its kinetic energy on K, 35% on F (28% on F3) and 29% on Ni (29% on Ni2); and the lowest mode of the waves that double the cell, at the zone-boundary point q = (1, 0, 0), is 41 cm⁻¹, moving the atoms mostly along b, with 55% of its kinetic energy on Ni (40% on Ni2 and 15% on Ni1) and 41% on F (15% on F3 and 13% on F2). A mode can be low because its atoms are heavy, so these shares needn't show which atom is held most loosely.", "At 600 K its phonons are strongly damped. Heat then also shifts their frequencies, which is left out, and can change the value by a third or more.", "A separate calculation of its harmonic spectrum, by frozen waves, found no imaginary mode at its own wavevectors.", "The remaining notes are on the crystal's structure and ground state.", "The magnetic order is undecided, since the lowest states are too close to rank with confidence."]}, "run_times": {"this_property": ["Drawing of randomly displaced supercells: 2 s on 4 vCPUs (Intel Xeon).", "r²SCAN+U single point, 108 runs (spin-polarised): from 6 s (39 atoms, 6 k-points) to 67 s (65 atoms, 6 k-points) on 16 vCPUs, summing to 36 min.", "r²SCAN+U single point, 4 runs (spin-polarised): from 34 s to 46 s (both of those: 39 atoms, 4 k-points) on 4 vCPUs (Intel Xeon), summing to 2.8 min.", "PBEsol+U single point, 2 runs (13 atoms, spin-polarised): 12 s (48 k-points) and 49 s (192 k-points) on 4 vCPUs (Intel Xeon).", "PBEsol+U relaxation (13 atoms, 48 k-points, spin-polarised, 4 steps): 7 s on 16 vCPUs (AMD EPYC).", "PBEsol+U single point with band energies, 2 runs (13 atoms, 192 k-points, spin-polarised): 13 s (bands at 19 k-points) and 28 s (bands at 109 k-points) on 16 vCPUs.", "PBEsol+U DFPT permittivity and Born charges with their ground state (13 atoms, 48 k-points, further k-points of its own for the field's response, spin-polarised): 25 s on 16 vCPUs (AMD EPYC).", "phono3py and FourPhonon, phonon Boltzmann transport with three-phonon scattering and randomly sampled four-phonon processes, after a fit of force constants to given forces (13 atoms, 810 three-phonon q-points): 17 min on 16 vCPUs (AMD EPYC).", "Together these used 15 vCPU-hours."]}}